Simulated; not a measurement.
{"series": "Dopants on 3.12% of the C sites of diamond (5.5×10²¹ cm⁻³)", "what_changes": "the dopant", "about": "These values are gathered from the members' own records, and the series may have further members that aren't given here. A pair of members is compared in the methods that have both. The methods disagree on it if two put it in opposite orders, each by more than any stated margin, and it's otherwise too close to tell if one is within that margin. Signs are counted likewise. A percentage is null where the mean size is within the margin. Agreement between methods doesn't show that they're right.", "quantities": [{"quantity": "free electrons for each dopant, with holes negative", "methods_and_checks": ["Plane-wave PAW calculations in VASP 6.6.1 (our patched build) of ordered supercells with the undoped lattice, on r²SCAN's structures (with rVV10 in a layered host), with no spin–orbit coupling. Our own script unfolds their bands onto the host's."], "members": [{"member": "B", "note": "In HSE06, r²SCAN, TASK and LAK its effect on the Fermi level is uncertain.", "HSE06": -1.0, "r²SCAN": -1.0, "TASK": -1.0, "LAK": -1.0}, {"member": "N", "note": "It lowers its site's symmetry to the point group 3m. In HSE06, r²SCAN, TASK and LAK it has a moment. In HSE06 and TASK a band edge isn't well defined. In r²SCAN and LAK other states lie between the host's edges, so the cell's own gap is narrower.", "HSE06": 0.0, "r²SCAN": 0.0, "TASK": 0.0, "LAK": 0.0}, {"member": "Al", "note": "In HSE06, r²SCAN and LAK its carriers are neither clearly free nor clearly bound. In HSE06, r²SCAN and LAK a band edge isn't well defined.", "TASK": -1.0}, {"member": "Si", "HSE06": 0.0, "r²SCAN": 0.0, "TASK": 0.0, "LAK": 0.0}, {"member": "Ga", "note": "In HSE06, r²SCAN, TASK and LAK its carriers are neither clearly free nor clearly bound. In HSE06, r²SCAN, TASK and LAK a band edge isn't well defined."}, {"member": "Ge", "HSE06": 0.0, "r²SCAN": 0.0, "TASK": 0.0, "LAK": 0.0}, {"member": "As", "note": "In HSE06, r²SCAN, TASK and LAK its effect on the Fermi level is uncertain.", "HSE06": 1.0, "r²SCAN": 1.0, "TASK": 1.0, "LAK": 1.0}, {"member": "In", "note": "In HSE06, r²SCAN, TASK and LAK its carriers are neither clearly free nor clearly bound. In HSE06, r²SCAN, TASK and LAK a band edge isn't well defined."}, {"member": "Sn", "note": "In HSE06, r²SCAN, TASK and LAK other states lie between the host's edges, so the cell's own gap is narrower.", "HSE06": 0.0, "r²SCAN": 0.0, "TASK": 0.0, "LAK": 0.0}, {"member": "Sb", "note": "In HSE06, r²SCAN, TASK and LAK its effect on the Fermi level is uncertain.", "HSE06": 1.0, "r²SCAN": 1.0, "TASK": 1.0, "LAK": 1.0}, {"member": "Te", "note": "It lowers its site's symmetry to the point group 3m. Another site or form lies close, and the other methods might prefer it. In r²SCAN, TASK and LAK its carriers are neither clearly free nor clearly bound. In HSE06, r²SCAN, TASK and LAK a band edge isn't well defined.", "HSE06": 0.0}, {"member": "Bi", "note": "In r²SCAN, TASK and LAK its carriers are neither clearly free nor clearly bound. In HSE06 its free carriers couldn't be counted reliably. In HSE06, r²SCAN, TASK and LAK a band edge isn't well defined."}], "agreement": {"margin": 0.15, "all methods": {"on_each_member's_sign": {"agree": 3, "disagree": 0, "too_close_to_tell": 4}, "on_each_pair's_order": {"agree": 14, "disagree": 0, "too_close_to_tell": 7}}, "TASK against HSE06": {"on_each_member's_sign": {"agree": 3, "disagree": 0, "too_close_to_tell": 4}, "on_each_pair's_order": {"agree": 14, "disagree": 0, "too_close_to_tell": 7}, "mean_difference": 0.0, "mean_absolute_difference_as_percent_of_the_mean_size": 0.0, "mean_absolute_difference_in_changes_between_members_as_percent_of_their_mean_size": 0.0}, "r²SCAN against HSE06": {"on_each_member's_sign": {"agree": 3, "disagree": 0, "too_close_to_tell": 4}, "on_each_pair's_order": {"agree": 14, "disagree": 0, "too_close_to_tell": 7}, "mean_difference": 0.0, "mean_absolute_difference_as_percent_of_the_mean_size": 0.0, "mean_absolute_difference_in_changes_between_members_as_percent_of_their_mean_size": 0.0}, "LAK against HSE06": {"on_each_member's_sign": {"agree": 3, "disagree": 0, "too_close_to_tell": 4}, "on_each_pair's_order": {"agree": 14, "disagree": 0, "too_close_to_tell": 7}, "mean_difference": 0.0, "mean_absolute_difference_as_percent_of_the_mean_size": 0.0, "mean_absolute_difference_in_changes_between_members_as_percent_of_their_mean_size": 0.0}}}, {"quantity": "the gap between the cell's own filled and empty bands, at the undoped lattice, in eV", "methods_and_checks": ["Plane-wave PAW calculations in VASP 6.6.1 (our patched build) of ordered supercells with the undoped lattice, on r²SCAN's structures (with rVV10 in a layered host), with no spin–orbit coupling. Our own script unfolds their bands onto the host's. It's over the k-points that were run, and counts the dopant's own bands. It's negative where they overlap, and isn't given where the carriers are clearly free or a band is partly filled."], "members": [{"member": "B", "note": "In HSE06, r²SCAN, TASK and LAK its effect on the Fermi level is uncertain."}, {"member": "N", "note": "It lowers its site's symmetry to the point group 3m. In HSE06, r²SCAN, TASK and LAK it has a moment. In HSE06 and TASK a band edge isn't well defined. In r²SCAN and LAK other states lie between the host's edges, so the cell's own gap is narrower.", "HSE06": 1.716, "r²SCAN": 0.975, "TASK": 0.903, "LAK": 1.131}, {"member": "Al", "note": "In HSE06, r²SCAN and LAK its carriers are neither clearly free nor clearly bound. In HSE06, r²SCAN and LAK a band edge isn't well defined."}, {"member": "Si", "HSE06": 4.972, "r²SCAN": 4.03, "TASK": 4.029, "LAK": 4.43}, {"member": "Ga", "note": "In HSE06, r²SCAN, TASK and LAK its carriers are neither clearly free nor clearly bound. In HSE06, r²SCAN, TASK and LAK a band edge isn't well defined."}, {"member": "Ge", "HSE06": 4.932, "r²SCAN": 3.984, "TASK": 3.957, "LAK": 4.346}, {"member": "As", "note": "In HSE06, r²SCAN, TASK and LAK its effect on the Fermi level is uncertain."}, {"member": "In", "note": "In HSE06, r²SCAN, TASK and LAK its carriers are neither clearly free nor clearly bound. In HSE06, r²SCAN, TASK and LAK a band edge isn't well defined."}, {"member": "Sn", "note": "In HSE06, r²SCAN, TASK and LAK other states lie between the host's edges, so the cell's own gap is narrower.", "HSE06": 4.406, "r²SCAN": 3.403, "TASK": 3.337, "LAK": 3.686}, {"member": "Sb", "note": "In HSE06, r²SCAN, TASK and LAK its effect on the Fermi level is uncertain."}, {"member": "Te", "note": "It lowers its site's symmetry to the point group 3m. Another site or form lies close, and the other methods might prefer it. In r²SCAN, TASK and LAK its carriers are neither clearly free nor clearly bound. In HSE06, r²SCAN, TASK and LAK a band edge isn't well defined.", "HSE06": 0.318, "r²SCAN": -0.207, "TASK": -0.197, "LAK": -0.062}, {"member": "Bi", "note": "In r²SCAN, TASK and LAK its carriers are neither clearly free nor clearly bound. In HSE06 its free carriers couldn't be counted reliably. In HSE06, r²SCAN, TASK and LAK a band edge isn't well defined."}], "agreement": {"margin": 0.01, "all methods": {"on_each_member's_sign": {"agree": 4, "disagree": 1}, "on_each_pair's_order": {"agree": 10, "disagree": 0}}, "r²SCAN against HSE06": {"on_each_member's_sign": {"agree": 4, "disagree": 1}, "on_each_pair's_order": {"agree": 10, "disagree": 0}, "mean_difference": -0.832, "mean_absolute_difference_as_percent_of_the_mean_size": 25.4, "mean_absolute_difference_in_changes_between_members_as_percent_of_their_mean_size": 9.3}, "TASK against HSE06": {"on_each_member's_sign": {"agree": 4, "disagree": 1}, "on_each_pair's_order": {"agree": 10, "disagree": 0}, "mean_difference": -0.863, "mean_absolute_difference_as_percent_of_the_mean_size": 26.4, "mean_absolute_difference_in_changes_between_members_as_percent_of_their_mean_size": 10.1}, "LAK against HSE06": {"on_each_member's_sign": {"agree": 4, "disagree": 1}, "on_each_pair's_order": {"agree": 10, "disagree": 0}, "mean_difference": -0.563, "mean_absolute_difference_as_percent_of_the_mean_size": 17.2, "mean_absolute_difference_in_changes_between_members_as_percent_of_their_mean_size": 5.8}}}, {"quantity": "the change in the gap between the host's band edges, at the undoped lattice, in eV", "methods_and_checks": ["Plane-wave PAW calculations in VASP 6.6.1 (our patched build) of ordered supercells with the undoped lattice, on r²SCAN's structures (with rVV10 in a layered host), with no spin–orbit coupling. Our own script unfolds their bands onto the host's. None of these functionals has the carriers' dynamical screening, which narrows a real doped crystal's gap, and only the hybrid has part of their exchange. The gap's narrowing by carriers missed our check: for Si in β-Ga₂O₃ and Zn in GaAs, HSE06 gave only about 12% of that inferred from measurements, and the meta-GGAs about 5%. For 11 isovalent dopants in tetrahedral hosts and In₂O₃, HSE06's change of gap, with the lattice free, always had the measured sign, and a median error of 0.02 eV, or 18% (15 to 34% in the meta-GGAs). It missed our check on the differences between one host's dopants. The array's shape matters. For 147 dopants in two shapes of cell, scaled to one concentration, r²SCAN's change of gap differed by a median of 0.012 eV (28% of it), and for one in ten by over 0.04 eV, or more than its own size. The edges are the host's own, at Γ and at 0.73 of the way from Γ to X, and each is the mean of any states that the dopant splits, at one k-point of the cell. Its own states, a split-off one or another valley may lie further into the gap."], "members": [{"member": "B", "note": "In HSE06, r²SCAN, TASK and LAK its effect on the Fermi level is uncertain.", "HSE06": -0.31, "r²SCAN": -0.136, "TASK": -0.135, "LAK": -0.15}, {"member": "N", "note": "It lowers its site's symmetry to the point group 3m. In HSE06, r²SCAN, TASK and LAK it has a moment. In HSE06 and TASK a band edge isn't well defined. In r²SCAN and LAK other states lie between the host's edges, so the cell's own gap is narrower.", "r²SCAN": -0.095, "LAK": -0.163}, {"member": "Al", "note": "In HSE06, r²SCAN and LAK its carriers are neither clearly free nor clearly bound. In HSE06, r²SCAN and LAK a band edge isn't well defined.", "TASK": -0.6}, {"member": "Si", "HSE06": -0.324, "r²SCAN": -0.291, "TASK": -0.266, "LAK": -0.316}, {"member": "Ga", "note": "In HSE06, r²SCAN, TASK and LAK its carriers are neither clearly free nor clearly bound. In HSE06, r²SCAN, TASK and LAK a band edge isn't well defined."}, {"member": "Ge", "HSE06": -0.363, "r²SCAN": -0.343, "TASK": -0.329, "LAK": -0.38}, {"member": "As", "note": "In HSE06, r²SCAN, TASK and LAK its effect on the Fermi level is uncertain.", "HSE06": -0.477, "r²SCAN": -0.353, "TASK": -0.349, "LAK": -0.384}, {"member": "In", "note": "In HSE06, r²SCAN, TASK and LAK its carriers are neither clearly free nor clearly bound. In HSE06, r²SCAN, TASK and LAK a band edge isn't well defined."}, {"member": "Sn", "note": "In HSE06, r²SCAN, TASK and LAK other states lie between the host's edges, so the cell's own gap is narrower.", "HSE06": -0.785, "r²SCAN": -0.771, "TASK": -0.76, "LAK": -0.865}, {"member": "Sb", "note": "In HSE06, r²SCAN, TASK and LAK its effect on the Fermi level is uncertain.", "HSE06": -0.671, "r²SCAN": -0.543, "TASK": -0.538, "LAK": -0.61}, {"member": "Te", "note": "It lowers its site's symmetry to the point group 3m. Another site or form lies close, and the other methods might prefer it. In r²SCAN, TASK and LAK its carriers are neither clearly free nor clearly bound. In HSE06, r²SCAN, TASK and LAK a band edge isn't well defined."}, {"member": "Bi", "note": "In r²SCAN, TASK and LAK its carriers are neither clearly free nor clearly bound. In HSE06 its free carriers couldn't be counted reliably. In HSE06, r²SCAN, TASK and LAK a band edge isn't well defined."}], "agreement": {"margin": 0.01, "all methods": {"on_each_member's_sign": {"agree": 7, "disagree": 0}, "on_each_pair's_order": {"agree": 19, "disagree": 1, "too_close_to_tell": 1}}, "TASK against r²SCAN": {"on_each_member's_sign": {"agree": 6, "disagree": 0}, "on_each_pair's_order": {"agree": 14, "disagree": 0, "too_close_to_tell": 1}, "mean_difference": 0.01, "mean_absolute_difference_as_percent_of_the_mean_size": 2.5, "mean_absolute_difference_in_changes_between_members_as_percent_of_their_mean_size": 4.0}, "LAK against r²SCAN": {"on_each_member's_sign": {"agree": 7, "disagree": 0}, "on_each_pair's_order": {"agree": 19, "disagree": 1, "too_close_to_tell": 1}, "mean_difference": -0.048, "mean_absolute_difference_as_percent_of_the_mean_size": 13.3, "mean_absolute_difference_in_changes_between_members_as_percent_of_their_mean_size": 12.5}, "HSE06 against r²SCAN": {"on_each_member's_sign": {"agree": 6, "disagree": 0}, "on_each_pair's_order": {"agree": 14, "disagree": 0, "too_close_to_tell": 1}, "mean_difference": -0.0822, "mean_absolute_difference_as_percent_of_the_mean_size": 20.2, "mean_absolute_difference_in_changes_between_members_as_percent_of_their_mean_size": 30.8}}}, {"quantity": "the change in the gap once the lattice is free, in eV", "methods_and_checks": ["Plane-wave PAW calculations in VASP 6.6.1 (our patched build) of ordered supercells with the undoped lattice, on r²SCAN's structures (with rVV10 in a layered host), with no spin–orbit coupling. Our own script unfolds their bands onto the host's. None of these functionals has the carriers' dynamical screening, which narrows a real doped crystal's gap, and only the hybrid has part of their exchange. The gap's narrowing by carriers missed our check: for Si in β-Ga₂O₃ and Zn in GaAs, HSE06 gave only about 12% of that inferred from measurements, and the meta-GGAs about 5%. For 11 isovalent dopants in tetrahedral hosts and In₂O₃, HSE06's change of gap, with the lattice free, always had the measured sign, and a median error of 0.02 eV, or 18% (15 to 34% in the meta-GGAs). It missed our check on the differences between one host's dopants. The array's shape matters. For 147 dopants in two shapes of cell, scaled to one concentration, r²SCAN's change of gap differed by a median of 0.012 eV (28% of it), and for one in ten by over 0.04 eV, or more than its own size. The edges are the host's own, at Γ and at 0.73 of the way from Γ to X, and each is the mean of any states that the dopant splits, at one k-point of the cell. Its own states, a split-off one or another valley may lie further into the gap. To that is added the undoped host's change of gap, in r²SCAN, under the strain that would free the doped cell."], "members": [{"member": "B", "note": "In HSE06, r²SCAN, TASK and LAK its effect on the Fermi level is uncertain.", "HSE06": -0.333, "r²SCAN": -0.159, "TASK": -0.157, "LAK": -0.173}, {"member": "N", "note": "It lowers its site's symmetry to the point group 3m. In HSE06, r²SCAN, TASK and LAK it has a moment. In HSE06 and TASK a band edge isn't well defined. In r²SCAN and LAK other states lie between the host's edges, so the cell's own gap is narrower.", "r²SCAN": -0.115, "LAK": -0.183}, {"member": "Al", "note": "In HSE06, r²SCAN and LAK its carriers are neither clearly free nor clearly bound. In HSE06, r²SCAN and LAK a band edge isn't well defined.", "TASK": -0.73}, {"member": "Si", "HSE06": -0.441, "r²SCAN": -0.408, "TASK": -0.383, "LAK": -0.433}, {"member": "Ga", "note": "In HSE06, r²SCAN, TASK and LAK its carriers are neither clearly free nor clearly bound. In HSE06, r²SCAN, TASK and LAK a band edge isn't well defined."}, {"member": "Ge", "HSE06": -0.508, "r²SCAN": -0.488, "TASK": -0.473, "LAK": -0.525}, {"member": "As", "note": "In HSE06, r²SCAN, TASK and LAK its effect on the Fermi level is uncertain.", "HSE06": -0.633, "r²SCAN": -0.508, "TASK": -0.505, "LAK": -0.539}, {"member": "In", "note": "In HSE06, r²SCAN, TASK and LAK its carriers are neither clearly free nor clearly bound. In HSE06, r²SCAN, TASK and LAK a band edge isn't well defined."}, {"member": "Sn", "note": "In HSE06, r²SCAN, TASK and LAK other states lie between the host's edges, so the cell's own gap is narrower.", "HSE06": -1.01, "r²SCAN": -0.996, "TASK": -0.985, "LAK": -1.091}, {"member": "Sb", "note": "In HSE06, r²SCAN, TASK and LAK its effect on the Fermi level is uncertain.", "HSE06": -0.91, "r²SCAN": -0.782, "TASK": -0.777, "LAK": -0.849}, {"member": "Te", "note": "It lowers its site's symmetry to the point group 3m. Another site or form lies close, and the other methods might prefer it. In r²SCAN, TASK and LAK its carriers are neither clearly free nor clearly bound. In HSE06, r²SCAN, TASK and LAK a band edge isn't well defined."}, {"member": "Bi", "note": "In r²SCAN, TASK and LAK its carriers are neither clearly free nor clearly bound. In HSE06 its free carriers couldn't be counted reliably. In HSE06, r²SCAN, TASK and LAK a band edge isn't well defined."}], "agreement": {"margin": 0.01, "all methods": {"on_each_member's_sign": {"agree": 7, "disagree": 0}, "on_each_pair's_order": {"agree": 20, "disagree": 0, "too_close_to_tell": 1}}, "TASK against r²SCAN": {"on_each_member's_sign": {"agree": 6, "disagree": 0}, "on_each_pair's_order": {"agree": 15, "disagree": 0}, "mean_difference": 0.0102, "mean_absolute_difference_as_percent_of_the_mean_size": 1.8, "mean_absolute_difference_in_changes_between_members_as_percent_of_their_mean_size": 2.9}, "LAK against r²SCAN": {"on_each_member's_sign": {"agree": 7, "disagree": 0}, "on_each_pair's_order": {"agree": 20, "disagree": 0, "too_close_to_tell": 1}, "mean_difference": -0.0481, "mean_absolute_difference_as_percent_of_the_mean_size": 9.8, "mean_absolute_difference_in_changes_between_members_as_percent_of_their_mean_size": 9.2}, "HSE06 against r²SCAN": {"on_each_member's_sign": {"agree": 6, "disagree": 0}, "on_each_pair's_order": {"agree": 15, "disagree": 0}, "mean_difference": -0.0823, "mean_absolute_difference_as_percent_of_the_mean_size": 14.8, "mean_absolute_difference_in_changes_between_members_as_percent_of_their_mean_size": 22.8}}}, {"quantity": "the lattice's mean linear strain over the dopants' density, in Å³", "methods_and_checks": ["r²SCAN in VASP 6.6.1 (our patched build): the stress of an ordered supercell, relaxed at the undoped lattice, over the host's stiffness. Against measured lattices, for 17 dopants in Si, Ge, diamond, GaAs, GaSb and two oxides, the median error in the strain over the dopants' density was 0.25 Å³, or 9%, with every sign right, which passed our check. In those oxides, Nb's in SrTiO₃ was 1% too large, and Sn's in In₂O₃ 37% too small. It has no layered host."], "members": [{"member": "B", "note": "In HSE06, r²SCAN, TASK and LAK its effect on the Fermi level is uncertain.", "r²SCAN": 0.58}, {"member": "N", "note": "It lowers its site's symmetry to the point group 3m. In HSE06, r²SCAN, TASK and LAK it has a moment. In HSE06 and TASK a band edge isn't well defined. In r²SCAN and LAK other states lie between the host's edges, so the cell's own gap is narrower.", "r²SCAN": 0.52}, {"member": "Al", "note": "In HSE06, r²SCAN and LAK its carriers are neither clearly free nor clearly bound. In HSE06, r²SCAN and LAK a band edge isn't well defined.", "r²SCAN": 3.4}, {"member": "Si", "r²SCAN": 3.06}, {"member": "Ga", "note": "In HSE06, r²SCAN, TASK and LAK its carriers are neither clearly free nor clearly bound. In HSE06, r²SCAN, TASK and LAK a band edge isn't well defined.", "r²SCAN": 3.62}, {"member": "Ge", "r²SCAN": 3.78}, {"member": "As", "note": "In HSE06, r²SCAN, TASK and LAK its effect on the Fermi level is uncertain.", "r²SCAN": 4.06}, {"member": "In", "note": "In HSE06, r²SCAN, TASK and LAK its carriers are neither clearly free nor clearly bound. In HSE06, r²SCAN, TASK and LAK a band edge isn't well defined.", "r²SCAN": 5.57}, {"member": "Sn", "note": "In HSE06, r²SCAN, TASK and LAK other states lie between the host's edges, so the cell's own gap is narrower.", "r²SCAN": 5.89}, {"member": "Sb", "note": "In HSE06, r²SCAN, TASK and LAK its effect on the Fermi level is uncertain.", "r²SCAN": 6.25}, {"member": "Te", "note": "It lowers its site's symmetry to the point group 3m. Another site or form lies close, and the other methods might prefer it. In r²SCAN, TASK and LAK its carriers are neither clearly free nor clearly bound. In HSE06, r²SCAN, TASK and LAK a band edge isn't well defined.", "r²SCAN": 6.49}, {"member": "Bi", "note": "In r²SCAN, TASK and LAK its carriers are neither clearly free nor clearly bound. In HSE06 its free carriers couldn't be counted reliably. In HSE06, r²SCAN, TASK and LAK a band edge isn't well defined.", "r²SCAN": 7.15}]}, {"quantity": "the scattering potential for holes, in eV Å³", "methods_and_checks": ["Plane-wave PAW calculations in VASP 6.6.1 (our patched build) of ordered supercells with the undoped lattice, on r²SCAN's structures (with rVV10 in a layered host), with no spin–orbit coupling. Our own script unfolds their bands onto the host's. The array folds host states near the valence edge onto each other, and the dopant's self-consistent potential mixes them. The scattering potential is the root-mean-square matrix element between those that first become nearly level, about 0.82 eV from the edge and 1.25 Å⁻¹ apart, times the cell's volume. Where a second band is nearly level at the same wavevector, the mean includes the element with it too, which may be zero by symmetry. In the Born approximation the rate of scattering between them goes as its square. It isn't a mobility, and says nothing of scattering between other states. It's left out where the dopant mixes them strongly with further levels. It hasn't been checked against measurements."], "members": [{"member": "B", "note": "In HSE06, r²SCAN, TASK and LAK its effect on the Fermi level is uncertain.", "HSE06": 63.0, "r²SCAN": 56.0, "TASK": 57.0, "LAK": 58.0}, {"member": "Al", "note": "In HSE06, r²SCAN and LAK its carriers are neither clearly free nor clearly bound. In HSE06, r²SCAN and LAK a band edge isn't well defined.", "TASK": 120.0}]}, {"quantity": "the scattering potential for electrons, in eV Å³", "methods_and_checks": ["Plane-wave PAW calculations in VASP 6.6.1 (our patched build) of ordered supercells with the undoped lattice, on r²SCAN's structures (with rVV10 in a layered host), with no spin–orbit coupling. Our own script unfolds their bands onto the host's. The array folds host states near the conduction edge onto each other, and the dopant's self-consistent potential mixes them. The scattering potential is the root-mean-square matrix element between those that first become nearly level, about 0.34 eV from the edge and 1.25 Å⁻¹ apart, times the cell's volume. Where a second band is nearly level at the same wavevector, the mean includes the element with it too, which may be zero by symmetry. In the Born approximation the rate of scattering between them goes as its square. It isn't a mobility, and says nothing of scattering between other states. It's left out where the dopant mixes them strongly with further levels. It hasn't been checked against measurements."], "members": [{"member": "Si", "HSE06": 20.0, "r²SCAN": 20.0, "TASK": 22.0, "LAK": 20.0}, {"member": "Ge", "HSE06": 23.0, "r²SCAN": 23.0, "TASK": 25.0, "LAK": 24.0}, {"member": "As", "note": "In HSE06, r²SCAN, TASK and LAK its effect on the Fermi level is uncertain.", "HSE06": 15.0, "r²SCAN": 14.0, "TASK": 14.0, "LAK": 14.0}, {"member": "Sn", "note": "In HSE06, r²SCAN, TASK and LAK other states lie between the host's edges, so the cell's own gap is narrower.", "HSE06": 35.0, "r²SCAN": 36.0, "TASK": 39.0, "LAK": 37.0}, {"member": "Sb", "note": "In HSE06, r²SCAN, TASK and LAK its effect on the Fermi level is uncertain.", "HSE06": 20.0, "r²SCAN": 21.0, "TASK": 24.0, "LAK": 22.0}], "agreement": {"margin": 10.0, "all methods": {"on_each_member's_sign": {"agree": 5, "disagree": 0}, "on_each_pair's_order": {"agree": 4, "disagree": 0, "too_close_to_tell": 6}}, "r²SCAN against HSE06": {"on_each_member's_sign": {"agree": 5, "disagree": 0}, "on_each_pair's_order": {"agree": 4, "disagree": 0, "too_close_to_tell": 6}, "mean_difference": 0.2, "mean_absolute_difference_as_percent_of_the_mean_size": 2.7, "mean_absolute_difference_in_changes_between_members_as_percent_of_their_mean_size": null}, "TASK against HSE06": {"on_each_member's_sign": {"agree": 5, "disagree": 0}, "on_each_pair's_order": {"agree": 4, "disagree": 0, "too_close_to_tell": 6}, "mean_difference": 2.2, "mean_absolute_difference_as_percent_of_the_mean_size": 11.5, "mean_absolute_difference_in_changes_between_members_as_percent_of_their_mean_size": null}, "LAK against HSE06": {"on_each_member's_sign": {"agree": 5, "disagree": 0}, "on_each_pair's_order": {"agree": 4, "disagree": 0, "too_close_to_tell": 6}, "mean_difference": 0.8, "mean_absolute_difference_as_percent_of_the_mean_size": 5.3, "mean_absolute_difference_in_changes_between_members_as_percent_of_their_mean_size": null}}}, {"quantity": "the Fermi level's depth into the conduction band, in eV", "methods_and_checks": ["Plane-wave PAW calculations in VASP 6.6.1 (our patched build) of ordered supercells with the undoped lattice, on r²SCAN's structures (with rVV10 in a layered host), with no spin–orbit coupling. Our own script unfolds their bands onto the host's. The rise of the absorption edge, or of the Fermi level over the valence edge, missed our check: for 10 donors in oxides and GaN, HSE06's was always above the measured one, by a median of 0.24 eV, or 82%, and the meta-GGAs' by 0.23 to 0.29 eV. It had the right order in 39 of the 41 pairs of one lab's samples that differ by over 0.05 eV. Between two shapes of cell, for 120 donors and acceptors in r²SCAN, the dopant's effect on the Fermi level differed by a median of 0.006 eV (2% of its depth), and for one in ten by over 0.04 eV (9%). Its effect on the mass differed by under 4% of the mass for nine in ten."], "members": [{"member": "As", "note": "In HSE06, r²SCAN, TASK and LAK its effect on the Fermi level is uncertain.", "HSE06": 0.617, "r²SCAN": 0.597, "TASK": 0.63, "LAK": 0.585}, {"member": "Sb", "note": "In HSE06, r²SCAN, TASK and LAK its effect on the Fermi level is uncertain.", "HSE06": 0.565, "r²SCAN": 0.546, "TASK": 0.58, "LAK": 0.535}], "agreement": {"margin": 0.03, "all methods": {"on_each_member's_sign": {"agree": 2, "disagree": 0}, "on_each_pair's_order": {"agree": 1, "disagree": 0}}, "r²SCAN against HSE06": {"on_each_member's_sign": {"agree": 2, "disagree": 0}, "on_each_pair's_order": {"agree": 1, "disagree": 0}, "mean_difference": -0.0195, "mean_absolute_difference_as_percent_of_the_mean_size": 3.3, "mean_absolute_difference_in_changes_between_members_as_percent_of_their_mean_size": 1.9}, "TASK against HSE06": {"on_each_member's_sign": {"agree": 2, "disagree": 0}, "on_each_pair's_order": {"agree": 1, "disagree": 0}, "mean_difference": 0.014, "mean_absolute_difference_as_percent_of_the_mean_size": 2.4, "mean_absolute_difference_in_changes_between_members_as_percent_of_their_mean_size": 3.8}, "LAK against HSE06": {"on_each_member's_sign": {"agree": 2, "disagree": 0}, "on_each_pair's_order": {"agree": 1, "disagree": 0}, "mean_difference": -0.031, "mean_absolute_difference_as_percent_of_the_mean_size": 5.2, "mean_absolute_difference_in_changes_between_members_as_percent_of_their_mean_size": 3.8}}}, {"quantity": "the electrons' optical mass, in free electron masses", "methods_and_checks": ["Plane-wave PAW calculations in VASP 6.6.1 (our patched build) of ordered supercells with the undoped lattice, on r²SCAN's structures (with rVV10 in a layered host), with no spin–orbit coupling. Our own script unfolds their bands onto the host's. The masses missed our check against measured plasma energies: for 10 pairs of host and dopant, HSE06's median error was 32%, and the meta-GGAs' 19 to 34%. In HSE06, Mo in In₂O₃ got no mass, and counts as a miss. P in Ge was within 1%, Sn in In₂O₃ about 10% too light, C in GaAs 45% too heavy, and Nb in SrTiO₃ 65% too light. Two labs' masses for Al in ZnO themselves differ by a factor of 1.8. Between two shapes of cell, for 120 donors and acceptors in r²SCAN, the dopant's effect on the Fermi level differed by a median of 0.006 eV (2% of its depth), and for one in ten by over 0.04 eV (9%). Its effect on the mass differed by under 4% of the mass for nine in ten."], "members": [{"member": "As", "note": "In HSE06, r²SCAN, TASK and LAK its effect on the Fermi level is uncertain.", "HSE06": 0.479, "r²SCAN": 0.49, "TASK": 0.455, "LAK": 0.486}, {"member": "Sb", "note": "In HSE06, r²SCAN, TASK and LAK its effect on the Fermi level is uncertain.", "HSE06": 0.503, "r²SCAN": 0.516, "TASK": 0.477, "LAK": 0.508}], "agreement": {"margin": 0.04, "all methods": {"on_each_member's_sign": {"agree": 2, "disagree": 0}, "on_each_pair's_order": {"agree": 0, "disagree": 0, "too_close_to_tell": 1}}, "r²SCAN against HSE06": {"on_each_member's_sign": {"agree": 2, "disagree": 0}, "on_each_pair's_order": {"agree": 0, "disagree": 0, "too_close_to_tell": 1}, "mean_difference": 0.012, "mean_absolute_difference_as_percent_of_the_mean_size": 2.4, "mean_absolute_difference_in_changes_between_members_as_percent_of_their_mean_size": null}, "TASK against HSE06": {"on_each_member's_sign": {"agree": 2, "disagree": 0}, "on_each_pair's_order": {"agree": 0, "disagree": 0, "too_close_to_tell": 1}, "mean_difference": -0.025, "mean_absolute_difference_as_percent_of_the_mean_size": 5.1, "mean_absolute_difference_in_changes_between_members_as_percent_of_their_mean_size": null}, "LAK against HSE06": {"on_each_member's_sign": {"agree": 2, "disagree": 0}, "on_each_pair's_order": {"agree": 0, "disagree": 0, "too_close_to_tell": 1}, "mean_difference": 0.006, "mean_absolute_difference_as_percent_of_the_mean_size": 1.2, "mean_absolute_difference_in_changes_between_members_as_percent_of_their_mean_size": null}}}, {"quantity": "the electrons' optical mass over that of the undoped host's rigid bands with as many, less one, in %", "methods_and_checks": ["Plane-wave PAW calculations in VASP 6.6.1 (our patched build) of ordered supercells with the undoped lattice, on r²SCAN's structures (with rVV10 in a layered host), with no spin–orbit coupling. Our own script unfolds their bands onto the host's. Between two shapes of cell, for 120 donors and acceptors in r²SCAN, the dopant's effect on the Fermi level differed by a median of 0.006 eV (2% of its depth), and for one in ten by over 0.04 eV (9%). Its effect on the mass differed by under 4% of the mass for nine in ten."], "members": [{"member": "As", "note": "In HSE06, r²SCAN, TASK and LAK its effect on the Fermi level is uncertain.", "HSE06": 3.0, "r²SCAN": 5.0, "TASK": 5.0, "LAK": 5.0}, {"member": "Sb", "note": "In HSE06, r²SCAN, TASK and LAK its effect on the Fermi level is uncertain.", "HSE06": 8.0, "r²SCAN": 11.0, "TASK": 10.0, "LAK": 10.0}], "agreement": {"margin": 8.0, "all methods": {"on_each_member's_sign": {"agree": 0, "disagree": 0, "too_close_to_tell": 2}, "on_each_pair's_order": {"agree": 0, "disagree": 0, "too_close_to_tell": 1}}, "r²SCAN against HSE06": {"on_each_member's_sign": {"agree": 0, "disagree": 0, "too_close_to_tell": 2}, "on_each_pair's_order": {"agree": 0, "disagree": 0, "too_close_to_tell": 1}, "mean_difference": 2.5, "mean_absolute_difference_as_percent_of_the_mean_size": null, "mean_absolute_difference_in_changes_between_members_as_percent_of_their_mean_size": null}, "TASK against HSE06": {"on_each_member's_sign": {"agree": 0, "disagree": 0, "too_close_to_tell": 2}, "on_each_pair's_order": {"agree": 0, "disagree": 0, "too_close_to_tell": 1}, "mean_difference": 2.0, "mean_absolute_difference_as_percent_of_the_mean_size": null, "mean_absolute_difference_in_changes_between_members_as_percent_of_their_mean_size": null}, "LAK against HSE06": {"on_each_member's_sign": {"agree": 0, "disagree": 0, "too_close_to_tell": 2}, "on_each_pair's_order": {"agree": 0, "disagree": 0, "too_close_to_tell": 1}, "mean_difference": 2.0, "mean_absolute_difference_as_percent_of_the_mean_size": null, "mean_absolute_difference_in_changes_between_members_as_percent_of_their_mean_size": null}}}]}